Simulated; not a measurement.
{"formula": "K3VO(CO3)(O2)2", "space_group": "Cm", "property": "large polarons", "method": {"name": "r²SCAN, by Fröhlich's model and Feynman's solution of it, from the band masses, the Born charges and the vibrations at Γ", "program": "dft", "known_error": "In our tests on six simple semiconductors and halides, the electrons' coupling lay within 20% of the value that follows from measurements in five (listed by Devreese, arXiv:cond-mat/0004497) and was half of it in CuCl (whose measured phonon we took from memory), and holes, edges of d or f bands and compounds of Pb, Bi or Po weren't tested."}, "notes": ["Masses are in electron masses, at the polar phonons' energy from each band edge, and α is the Fröhlich coupling. The model leaves out short-range forces, which can trap a carrier whatever its α.", "Here k is in the reciprocal vectors of the cell that is given.", "The remaining notes are on the crystal's structure and ground state.", "In a chromate or an alkali metal's vanadate, the gap in r²SCAN can be too wide, as four were by 15 to 23% in our tests."], "caution": "Some of these results are doubtful; see the notes after them.", "values": {"electron_frohlich_coupling": 15.8, "electron_polaron_binding_meV": null, "electron_polaron_mass_m_e": null, "hole_frohlich_coupling": 23.1, "hole_polaron_binding_meV": null, "hole_polaron_mass_m_e": null, "mean_longitudinal_polar_phonon_meV": 33}, "structure": {"cell": {"a": 8.876, "b": 9.232, "c": 5.583, "beta": 122.79}, "sites": [["K", "2a", 0, 0, 0], ["K", "4b", 0.0341, 0.2831, 0.5446], ["V", "2a", 0.4019, 0, 0.9065], ["C", "2a", 0.7416, 0, 0.2595], ["O", "2a", 0.2971, 0, 0.5618], ["O", "2a", 0.6432, 0, 0.3637], ["O", "2a", 0.6518, 0, 0.9786], ["O", "2a", 0.9099, 0, 0.4076], ["O", "4b", 0.2888, 0.1395, -0.0028], ["O", "4b", 0.4258, 0.2073, 0.9705]], "relaxed_in": "r²SCAN", "starting_structure": "a measured one from the Crystallography Open Database"}, "ground_state": {"method": "r²SCAN", "program": "dft", "energy_above_hull_meV_per_atom": 56, "magnetic_order": "none"}, "notes_on_the_results": {"notes": ["ε∞ is 2.55 and ε₀ is 6.68, and 1/ε∞ − 1/ε₀, as a mean over directions, is 0.241. The longitudinal polar modes that screen most lie between 15 and 118 meV. One mean stands for them only roughly.", "Electrons, at the zone-boundary point k = (1, 0, −0.5): the conductivity mass is 8.4, and α uses ⟨√m⟩² = 8.9. Summed over the polar modes, α is 15.81, and with a mean phonon of 33 meV the length √(ħ/2mω) is 3.6 Å. The polaron is bound by 955 meV, and its mass is 10000. The polaron's binding and mass count as no value, since so strongly coupled a carrier may well trap itself and hop, which a large polaron's model doesn't describe.", "Holes, at the zone-boundary point k = (0, 1, 0): the conductivity mass is 16, and α uses ⟨√m⟩² = 19. Summed over the polar modes, α is 23.15, and with a mean phonon of 33 meV the length √(ħ/2mω) is 2.5 Å. The polaron is bound by 1940 meV, and its mass is 150000. With the band's anisotropy, the coupling is taken to add to the polaron's mass as α = 26.46 would in a round band. By direction and band, the masses run from about 8.2 to 44 or more, so one mass stands for them only roughly. The polaron's binding and mass count as no value, since so strongly coupled a carrier may well trap itself and hop, which a large polaron's model doesn't describe."]}, "run_times": {"this_property": ["r²SCAN DFPT Γ-point phonons, permittivity and Born charges with their ground state (13 atoms, 75 k-points, further k-points of its own for the field's response): 41 s on 16 vCPUs (Intel Xeon).", "r²SCAN single point with band energies, 2 runs (13 atoms, 48 k-points, bands at 105 k-points): 9 s each on 16 vCPUs (AMD EPYC).", "Together these used 16 vCPU-minutes."]}}